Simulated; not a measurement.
{"formula": "SrMgAuGa2", "space_group": "Imm2", "property": "relaxed structure and formation energy", "method": {"name": "r²SCAN", "program": "our DFT code", "known_error": "On alloys and other crystals with few anions or none in our tests, it missed measured formation enthalpies by 0.05 eV per atom and volumes by 1.5% on average. Its competing phases and elements may have used any of our builds. Put on one zero, their energies agreed within 0.13 meV per atom in nine of ten, but about one magnetic run in fifty ended in another state."}, "notes": ["A learned potential took the relaxation's first steps, and DFT finished it. No distortion of lower symmetry was looked for, except any that an order of spins or orbitals brings, so the crystal may be unstable against one.", "The values with spin–orbit coupling rest on a further run, with no atom moved. All the others leave it out. In our tests on six compounds, our DFT code and VASP differed by 0.01 eV per atom on average in the coupling's effect on the formation energy.", "The hull is built from a list of measured and predicted phases of these elements, in the same method. Most of those were relaxed by a learned potential and then loosely by DFT, which in a few left the potential's cell as it was.", "In our tests the cohesive energies of 22 transition metals missed by 0.4 eV per atom on average, and a compound carries its elements' errors in proportion.", "The states at the Fermi level are averaged over about 0.1 eV.", "A label such as Ga1 counts that element's sites, in the structure's order.", "The formation energy is relative to fcc Sr (ferromagnetic in r²SCAN, unlike the real metal; the moments lower that metal by about 8 meV per Sr atom), hcp Mg, fcc Au and α-Ga.", "Our list of phases has no other structure of this formula, so none was compared."], "structure": {"cell": {"a": 4.322, "b": 4.459, "c": 11.459}, "sites": [["Sr", "2a", 0, 0, 0], ["Mg", "2b", 0, 0.5, 0.25], ["Au", "2a", 0, 0, 0.6126], ["Ga", "2a", 0, 0, 0.3865], ["Ga", "2b", 0, 0.5, 0.7527]], "relaxed_in": "r²SCAN", "before_relaxation": {"source": "a calculated one from the Alexandria database", "space_group": "Imm2", "cell": {"a": 4.344, "b": 4.48, "c": 11.689}, "sites": [["Sr", "2a", 0, 0, 0], ["Mg", "2b", 0, 0.5, 0.2509], ["Au", "2a", 0, 0, 0.6121], ["Ga", "2a", 0, 0, 0.3881], ["Ga", "2b", 0, 0.5, 0.7515]]}}, "values": {"formation_energy_eV_per_atom": -0.578, "energy_above_hull_meV_per_atom": 27, "cohesive_energy_eV_per_atom": 3.1, "band_gap_eV": 0.0, "states_at_fermi_level_per_eV_per_atom": 0.4, "unenhanced_sommerfeld_coefficient_mJ_per_K2_per_mol_of_atoms": 0.95, "density_g_per_cm3": 6.74, "volume_Å3_per_atom": 22.09, "magnetic_order": "none", "formation_energy_with_spin_orbit_eV_per_atom": -0.589, "band_gap_with_spin_orbit_eV": 0.0, "states_at_fermi_level_with_spin_orbit_per_eV_per_atom": 0.4, "dimensions_of_bonding": 3, "is_polar": true, "nearest_neighbours_Å": {"Au–Ga": 2.59, "Ga–Ga": 2.65, "Mg–Au": 2.67, "Sr–Au": 3.36}, "neighbours": {"Sr": "4 Au at 3.36 Å, 8 Ga (4 at 3.37 and 4 at 3.61 Å) and 4 Mg (2 at 3.59 and 2 at 3.63 Å)", "Mg": "2 Au at 2.67 Å, 6 Ga (2 at 2.72 and 4 at 3.11 Å) and 4 Sr (2 at 3.59 and 2 at 3.63 Å) [distorted cuboctahedron]", "Au": "3 Ga (1 at 2.59 and 2 at 2.75 Å), 2 Mg at 2.67 Å and 4 Sr at 3.36 Å", "Ga1": "1 Au at 2.59 Å, 2 Ga at 2.65 Å, 2 Mg at 2.72 Å and 4 Sr at 3.37 Å", "Ga2": "2 Ga at 2.65 Å, 2 Au at 2.75 Å, 4 Mg at 3.11 Å and 4 Sr at 3.61 Å [distorted cuboctahedron]"}, "lowest_mixture_of_other_formulas": [{"formula": "SrGa2", "space_group": "P6/mmm", "share_of_atoms": 0.6, "formation_energy_eV_per_atom": -0.602, "structure_is_from": "the Materials Project"}, {"formula": "MgAu", "space_group": "Pm-3m", "share_of_atoms": 0.4, "formation_energy_eV_per_atom": -0.61, "structure_is_from": "the Materials Project"}], "energy_above_that_mixture_meV_per_atom": 27}, "notes_on_the_results": {"notes": ["No moments survive from a start with parallel spins."]}, "run_times": {"relaxation_and_ground_state": ["The learned potential PET-MAD, first guess at the structure, which DFT may not use (5 atoms): 11 s on 4 vCPUs (AMD EPYC).", "Our DFT code, r²SCAN single point, 4 runs (5 atoms): from 7 s (288 k-points, light settings) to 20 s (864 k-points) on 4 vCPUs (AMD EPYC), summing to 49 s.", "Our DFT code, r²SCAN relaxation (5 atoms, 432 k-points, 5 steps): 19 s on 4 vCPUs (AMD EPYC).", "Our DFT code, r²SCAN relaxation (5 atoms, 864 k-points, 4 steps): 11 s on 16 vCPUs (AMD EPYC).", "Our DFT code, r²SCAN single point with band energies (5 atoms, 400 k-points, bands at 327 k-points): 36 s on 4 vCPUs (AMD EPYC).", "Our DFT code, r²SCAN single point with density of states (5 atoms, 243 k-points, 1,944-point k-mesh for the density of states): 20 s on 4 vCPUs (AMD EPYC).", "Our DFT code, r²SCAN+SOC single point with density of states (5 atoms, 243 k-points, 1,944-point k-mesh for the density of states): 26 s on 16 vCPUs (AMD EPYC).", "Together these used 19 vCPU-minutes."]}}